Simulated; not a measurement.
{"formula": "MnPd2Cu", "space_group": "I4/mmm", "property": "relaxed structure and formation energy", "method": {"name": "r²SCAN", "program": "dft", "known_error": "On magnetic metals in our tests, it missed measured formation enthalpies by 0.08 eV per atom and volumes by 2% on average. Its competing phases and elements may have used any of our builds. Put on one zero, their energies agreed within 0.13 meV per atom in nine of ten, but about one magnetic run in fifty ended in another state."}, "notes": ["A learned potential took the relaxation's first steps, and DFT finished it. No distortion of lower symmetry was looked for, except any that an order of spins or orbitals brings, so the crystal may be unstable against one.", "The hull is built from a list of measured and predicted phases of these elements, in the same method. Most of those were relaxed by a learned potential and then loosely by DFT, which in a few left the potential's cell as it was.", "In our tests the cohesive energies of 22 transition metals missed by 0.4 eV per atom on average, and a compound carries its elements' errors in proportion.", "The states at the Fermi level are averaged over about 0.1 eV.", "The formation energy is relative to antiferromagnetic δ-Mn (lower in r²SCAN than its usual form), fcc Pd (ferromagnetic in r²SCAN, unlike the real metal; the moments lower that metal by about 10 meV per Pd atom) and fcc Cu.", "r²SCAN can give a metal moments that are too large, or that the real one lacks, and can choose the wrong order."], "caution": "Some of these results are doubtful; see the notes after them.", "values": {"formation_energy_eV_per_atom": -0.353, "energy_above_hull_meV_per_atom": 11, "cohesive_energy_eV_per_atom": 4.18, "band_gap_eV": 0.0, "states_at_fermi_level_per_eV_per_atom": 0.35, "unenhanced_sommerfeld_coefficient_mJ_per_K2_per_mol_of_atoms": 0.82, "density_g_per_cm3": 9.79, "volume_Å3_per_atom": 14.05, "magnetic_order": "antiferromagnetic", "kind_of_order_is_decided_in_this_method": true, "net_moment_μB_per_formula_unit": 0.0, "dimensions_of_bonding": 3, "is_polar": false, "nearest_neighbours_Å": {"Mn–Pd": 2.66, "Pd–Cu": 2.66}, "neighbours": {"Mn": "8 Pd at 2.66 Å and 4 Cu at 2.84 Å [cuboctahedron]", "Pd": "4 Mn at 2.66 Å, 4 Cu at 2.66 Å and 4 Pd at 2.84 Å [cuboctahedron]", "Cu": "8 Pd at 2.66 Å and 4 Mn at 2.84 Å [cuboctahedron]"}, "lowest_mixture_of_other_formulas": [{"formula": "MnPd3Cu2", "space_group": "P-3m1", "share_of_atoms": 0.545, "formation_energy_eV_per_atom": -0.291, "structure_is_by_analogy": true}, {"formula": "Mn7Pd9", "space_group": "I4/mmm", "share_of_atoms": 0.364, "formation_energy_eV_per_atom": -0.521, "structure_is_from": "the Materials Project"}, {"formula": "PdCu3", "space_group": "P4/mmm", "share_of_atoms": 0.091, "formation_energy_eV_per_atom": -0.102, "structure_is_from": "the Materials Project"}], "energy_above_that_mixture_meV_per_atom": 4}, "structure": {"cell": {"a": 4.023, "c": 6.946}, "sites": [["Mn", "2a", 0, 0, 0], ["Pd", "4d", 0, 0.5, 0.25], ["Cu", "2b", 0, 0, 0.5]], "relaxed_in": "r²SCAN", "before_relaxation": {"source": "a calculated one from the Alexandria database", "space_group": "I4/mmm", "cell": {"a": 4.082, "c": 6.916}, "sites": [["Mn", "2a", 0, 0, 0], ["Pd", "4d", 0, 0.5, 0.25], ["Cu", "2b", 0, 0, 0.5]]}}, "notes_on_the_results": {"notes": ["The crystal lies 11 meV per atom above another structure of this formula, one from OQMD in space group P4/mmm. That structure has a formation energy of −0.364 eV per atom and 14.0 Å³ per atom, and is listed with 4 atoms in its primitive cell. On its own mesh of k-points, that structure's gap is zero in r²SCAN."]}, "run_times": {"relaxation_and_ground_state": ["The learned potential PET-OMat, first guess at the structure, which DFT may not use (4 atoms): 9 s on 4 vCPUs (AMD EPYC).", "r²SCAN single point, 17 runs (spin-polarised): from 5 s (8 atoms, 256 k-points, light settings) to 29 s (8 atoms, 768 k-points) on 4 vCPUs, summing to 4.0 min.", "r²SCAN single point, 2 runs (spin-polarised): 11 s (8 atoms, 2,048 k-points) and 55 s (16 atoms, 1,024 k-points) on 16 vCPUs.", "r²SCAN relaxation, 2 runs (4 atoms, 9×9×9 k-mesh, spin-polarised): 8 s (4 steps) and 29 s (9 steps) on 4 vCPUs.", "r²SCAN relaxation, 8 runs (spin-polarised): from 8 s (8 atoms, 384 k-points, 6 steps) to 51 s (16 atoms, 200 k-points, 8 steps) on 16 vCPUs, summing to 3.1 min.", "r²SCAN single point with band energies (8 atoms, 720 k-points, bands at 193 k-points, spin-polarised): 17 s on 16 vCPUs (Intel Xeon).", "Together these used 92 vCPU-minutes."]}}